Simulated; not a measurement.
{"formula": "BaZn3Sn4O12", "space_group": "Im-3", "property": "elastic stiffness", "method": {"name": "r²SCAN, from the stresses under strains of about 1% with the atoms relaxed, at 0 K", "program": "dft", "known_error": "In our tests of r²SCAN on semiconductors and insulators without moments, the bulk modulus was typically 6% from the measured one (167 crystals), and the shear modulus 4%, mostly too high (57)."}, "notes": ["The constants are the independent ones, in Voigt's notation.", "The first three moduli are a polycrystal's, as Hill's means of Reuss's and Voigt's bounds, and they give the sound speeds and the Debye temperature. The hydrostatic bulk modulus is a single crystal's, in the limit of zero pressure. The minimum conductivity is Cahill's estimate of what vibrations alone would carry in the same solid fully disordered, at high temperature, and isn't the crystal's.", "An elastically stable crystal can still have unstable vibrations.", "The values leave out spin–orbit coupling.", "The remaining notes are on the crystal's structure and ground state.", "The gap of an oxide of Zn, Cd, In or tetravalent Sn in r²SCAN is often half the real one."], "values": {"bulk_modulus_GPa": 188, "shear_modulus_GPa": 85.4, "young_modulus_GPa": 223, "poisson_ratio": 0.3, "elastically_stable": true, "elastic_constants_GPa": {"C11": 334, "C12": 116, "C44": 72.5}, "density_g_per_cm3": 7.02, "hydrostatic_bulk_modulus_GPa": 188, "bulk_modulus_bounds_GPa": [188, 188], "shear_modulus_bounds_GPa": [83.7, 87.0], "universal_anisotropy_index": 0.2, "bulk_over_shear_modulus": 2.21, "young_moduli_along_x_y_z_GPa": [274, 274, 274], "linear_compressibilities_along_x_y_z_per_TPa": [1.77, 1.77, 1.77], "longitudinal_sound_speed_km_per_s": 6.56, "transverse_sound_speed_km_per_s": 3.49, "mean_sound_speed_km_per_s": 3.9, "debye_temperature_K": 509, "minimum_lattice_thermal_conductivity_W_per_m_K": 1.5}, "structure": {"cell": {"a": 7.794}, "sites": [["Ba", "2a", 0, 0, 0], ["Zn", "6b", 0, 0.5, 0.5], ["Sn", "8c", 0.25, 0.25, 0.25], ["O", "24g", 0, 0.1814, 0.3104]], "relaxed_in": "r²SCAN", "starting_structure": "a calculated one from the Alexandria database"}, "ground_state": {"method": "r²SCAN", "program": "dft", "energy_above_hull_meV_per_atom": 79, "magnetic_order": "none"}, "run_times": {"this_property": ["r²SCAN relaxation in a fixed cell for the elastic constants, 3 runs (20 atoms, 5×5×5 k-mesh): from 6 s (1 step) to 18 s (3 steps) on 16 vCPUs (AMD EPYC), summing to 38 s."]}}